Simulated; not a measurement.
{"formula": "USnSe3", "space_group": "P2_1/m", "property": "Bader charges", "method": {"name": "r²SCAN+rVV10, with Bader's analysis of the density", "program": "our DFT code", "known_error": "In our tests on over 100 crystals, our DFT code's and VASP's mean charges of an element differed by 0.01 e in the median, and by about 0.3 e at most, in perchlorates, where our DFT code's match a calculation with all the electrons."}, "notes": ["A Bader charge is not an oxidation state: in a salt it's usually smaller, and in an alloy it also counts how the atoms share the space.", "Our own script averages the atoms' charges, and gives any maximum of the density on a bond between two like atoms of a non-metal or metalloid to those atoms.", "The values leave out spin–orbit coupling.", "The remaining notes are on the crystal's structure and ground state.", "A partly filled 5f shell has several states in r²SCAN, and a calculation can end in one that is up to 0.1 eV per atom above the lowest, with another gap and another ranking of the magnetic orders.", "The ground state's moments on uranium are the spins alone, without the orbital moments that spin–orbit coupling brings. The real moments on uranium, and their order, may be quite different, or they may vanish.", "r²SCAN puts the filled 5f levels of uranium too high and the empty ones too low, so the real gap may be much wider than r²SCAN's.", "r²SCAN+rVV10 can choose the wrong magnetic order, or give one to a crystal that really has none."], "caution": "The crystal's structure or ground state is in some doubt; see the notes after the results.", "structure": {"cell": {"a": 8.231, "b": 4.002, "c": 8.8, "beta": 112.54}, "sites": [["U", "2e", 0.023, 0.25, 0.2386], ["Sn", "2e", 0.5727, 0.25, 0.3037], ["Se", "2e", 0.1535, 0.25, 0.61], ["Se", "2e", 0.1784, 0.25, 0.9894], ["Se", "2e", 0.6912, 0.25, 0.6427]], "relaxed_in": "r²SCAN+rVV10", "starting_structure": "a calculated one from the Alexandria database"}, "values": {"mean_charges_e": {"U": 1.94, "Sn": 0.94, "Se": -0.96}, "mean_basin_volumes_Å3": {"U": 20.2, "Sn": 27.3, "Se": 28.8}}, "ground_state": {"method": "r²SCAN+rVV10", "program": "our DFT code", "energy_above_hull_meV_per_atom": 38, "magnetic_order": "ferromagnetic", "kind_of_order_is_decided_in_this_method": false}, "notes_on_the_results": {"notes": ["The remaining notes are on the crystal's structure and ground state.", "The magnetic order is undecided, since the states that were compared may fill their orbitals differently.", "An earlier run with moments ended about 21 meV per atom below the ground state that is given, in a state of the electrons that the final runs didn't find again. So the crystal's energy is probably too high by about that, and the differences between its magnetic orders are in doubt."]}, "run_times": {"this_property": ["Our DFT code, r²SCAN+rVV10 single point with Bader charges (10 atoms, 144 k-points, spin-polarised): 95 s on 16 vCPUs (Intel Xeon)."]}}